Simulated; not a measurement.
{"formula": "ZrNb3C4", "space_group": "R-3m", "property": "relaxed structure and formation energy", "method": {"name": "r²SCAN", "program": "dft", "known_error": "On alloys and other crystals with few anions or none in our tests, it missed measured formation enthalpies by 0.05 eV per atom and volumes by 1.5% on average. Its competing phases and elements may have used any of our builds. Put on one zero, their energies agreed within 0.13 meV per atom in nine of ten, but about one magnetic run in fifty ended in another state."}, "notes": ["A learned potential took the relaxation's first steps, and DFT finished it. No distortion of lower symmetry was looked for, except any that an order of spins or orbitals brings, so the crystal may be unstable against one.", "The hull is built from a list of measured and predicted phases of these elements, in the same method. Most of those were relaxed by a learned potential and then loosely by DFT, which in a few left the potential's cell as it was.", "In our tests the cohesive energies of 22 transition metals missed by 0.4 eV per atom on average, and a compound carries its elements' errors in proportion.", "The states at the Fermi level are averaged over about 0.1 eV.", "A label such as Nb1 counts that element's sites, in the structure's order.", "The formation energy is relative to ω-Zr (lower in r²SCAN than its usual form), bcc Nb and graphite.", "Our list of phases has no other structure of this formula, so none was compared.", "The relaxed crystal is itself among the listed phases, one from the Materials Project."], "values": {"formation_energy_eV_per_atom": -0.738, "energy_above_hull_meV_per_atom": 9, "cohesive_energy_eV_per_atom": 7.67, "band_gap_eV": 0.0, "states_at_fermi_level_per_eV_per_atom": 0.34, "unenhanced_sommerfeld_coefficient_mJ_per_K2_per_mol_of_atoms": 0.8, "density_g_per_cm3": 7.44, "volume_Å3_per_atom": 11.66, "magnetic_order": "none", "dimensions_of_bonding": 3, "is_polar": false, "nearest_neighbours_Å": {"Nb–C": 2.25, "Zr–C": 2.32}, "neighbours": {"Zr": "6 C at 2.32 Å, 6 Zr at 3.20 Å and 6 Nb at 3.25 Å [ZrC₆ octahedron]", "Nb1": "6 C at 2.25 Å and 12 Nb (6 at 3.16 and 6 at 3.20 Å) [NbC₆ octahedron]", "Nb2": "6 C at 2.25 Å, 9 Nb (3 at 3.16 and 6 at 3.20 Å) and 3 Zr at 3.25 Å [NbC₆ octahedron]", "C1": "6 Nb at 2.25 Å", "C2": "3 Nb at 2.25 Å and 3 Zr at 2.32 Å"}, "lowest_mixture_of_other_formulas": [{"formula": "Zr3Nb6C8", "space_group": "P-31m", "share_of_atoms": 0.708, "formation_energy_eV_per_atom": -0.828, "structure_is_from": "our own calculations"}, {"formula": "Nb6C5", "space_group": "C2/m", "share_of_atoms": 0.229, "formation_energy_eV_per_atom": -0.699, "structure_is_from": "the Materials Project"}, {"formula": "C", "share_of_atoms": 0.062}], "energy_above_that_mixture_meV_per_atom": 9}, "structure": {"cell": {"a": 3.205, "c": 31.448}, "sites": [["Zr", "3a", 0, 0, 0], ["Nb", "3b", 0, 0, 0.5], ["Nb", "6c", 0, 0, 0.2482], ["C", "6c", 0, 0, 0.1259], ["C", "6c", 0, 0, 0.3778]], "relaxed_in": "r²SCAN", "before_relaxation": {"source": "a calculated one from the Materials Project", "space_group": "R-3m", "cell": {"a": 3.219, "c": 31.65}, "sites": [["Zr", "3a", 0, 0, 0], ["Nb", "3b", 0, 0, 0.5], ["Nb", "6c", 0, 0, 0.2483], ["C", "6c", 0, 0, 0.1258], ["C", "6c", 0, 0, 0.3777]]}}, "notes_on_the_results": {"notes": ["Through its 6 C, Zr shares edges with 6 Zr and 6 Nb, and corners with 6 Nb. Through its 6 C, Nb1 shares edges with 12 Nb, and corners with 6 Nb (Nb–C–Nb 180°). Through its 6 C, Nb2 shares edges with 3 Zr and 9 Nb, and corners with 3 Zr and 3 Nb (Nb–C–Nb 180°).", "No lower state came from starting with parallel spins."]}, "run_times": {"relaxation_and_ground_state": ["The learned potential PET-MAD, first guess at the structure, which DFT may not use (8 atoms): 11 s on 4 vCPUs (Intel Xeon).", "r²SCAN single point, 5 runs (8 atoms): from 5 s (98 k-points, spin-polarised) to 7 s (432 k-points, spin-polarised, light settings) on 4 vCPUs, summing to 31 s.", "r²SCAN relaxation (8 atoms, 432 k-points, 5 steps): 13 s on 4 vCPUs (Intel Xeon Platinum 8488C).", "r²SCAN single point with band energies (8 atoms, 432 k-points, bands at 208 k-points): 6 s on 4 vCPUs (AMD EPYC 9R45).", "Together these used 4.1 vCPU-minutes."]}}